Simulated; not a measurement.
{"defect": "interstitial H", "place": "0.5 Å into the amorphous HfO₂ from interface 2, the lower cation-terminated (001) face of InP under HfO₂", "stack": "HfO₂ on In-terminated InP(001)", "series": ["interstitial H in a stack of HfO₂ on In-terminated InP(001), by its depth at interface 2, the lower cation-terminated (001) face of InP under HfO₂"], "model": "The clean cell has 221 atoms and is 11.8 × 11.8 Å in the plane. It repeats 16 Å of InP and 12 Å of amorphous HfO₂, with no vacuum. The cell is a periodic stack of 16 Å of InP(001), at its own r²SCAN lattice in the plane, and 12 Å of amorphous HfO₂, of about 9.7 g/cm³. The channel's two faces have 36 In–O and 2 In–H bonds. Two of the crystal's own bonds beside them have opened. The film has just enough oxygen to close every shell. The learned potentials NEP89 and PET-MAD melted the film and cooled it over about 160 ps, with restraints that kept the faces' chosen bonds, the layers and a small dipole, and kept it from crystallising. It was chosen from several such quenches for a clean gap and a weak field in the channel, in r²SCAN. r²SCAN made and undid 24 defects in it, to let it settle, and relaxed its atoms and its period. A real interface has many local structures, and this is only one model.", "method": "Plane-wave PAW DFT in our DFT code, with waves that fade out about a cutoff of 510 eV and end at 561, the one k-point (¼, ¼, ¼) and 0.01 eV of Gaussian smearing. The meta-GGA r²SCAN and the screened hybrid HSE06 each relaxed all the atoms, at a fixed lattice. The learned potential PET-MAD, which knows no charge, relaxed 70 starts near this site and proposed 30 forms. Rough neutral single points, and then the relaxed states' orbitals, suggested which charges could be stable with the Fermi level between about -1.6 and 2.9 eV on HSE06's scale below. No charge past ±4 was tried, nor past ±2 in a cell that differs from the clean one only by an O atom or an added H. r²SCAN relaxed the likeliest forms, and some that were built by rule, with the charge +1, 0 or −1. In each charge that it held, it also relaxed any new form among the lowest two that another learned potential found from those forms and 32 or more distortions. That search had two rounds, whose starts and forms are counted together, repeats included. The second had more and other distortions, and handed up to twice as many forms to r²SCAN. HSE06 relaxed the lowest of them and further starts, with the charge +1, 0 or −1. Each charge's lowest state was then solved again, in every functional, with a free spin and a search for lower electronic states. A charge counts only if it stays at the defect. Its periodic images are removed by this study's own solution of Komsa and Pasquarello's model, with a Gaussian charge and a fitted dipole between layers of calculated permittivity, lined up at the far atoms. As a check, HSE06 relaxed each state again in a cell of twice the area, without that search. A layer's band edges are calculated apart, in the same functional on a k-mesh, and lined up by the potential at its inner atoms. They are the bulk material's, and lack a thin layer's confinement, though a monolayer's are those of the lone sheet. A crystal's have r²SCAN's shift from spin–orbit coupling, which nothing else has, and a glass's lie in the tails of its bands. No energy has vibrations or temperature.", "known_errors": "Against 10 measured levels of dangling bonds at Si and SiC under SiO₂, HSE06 was 0.58 eV off on average (28% of the gap). That failed our check, as it did no better between like cases than predicting no change. On Si its +1/0 levels were on average 0.31 eV too low (28%), and its 0/−1 levels 0.13 eV too high (12%). On SiC those of a C adatom over a second-layer C, which may not be the measured centre, were 2.01 eV too high (62%). Against 46 measured levels of main-group defects in bulk crystals, placed in the middle of such stacks' channels, HSE06 gave a value for 43, and was 0.13 eV off on average (7% of the gap). That missed our marks, but beat predicting no change between like cases. Against 24 measured levels of transition metals placed likewise, HSE06 was 0.18 eV off on average (13% of the gap). That passed our check. Against 9 measured levels in insulators, which are less surely assigned, HSE06 gave a value for 7, and was 0.54 eV off on average (8% of the insulator's calculated gap), mostly too low. That missed our marks, but beat predicting no change between like cases. Against 36 measured valence offsets at insulators, HSE06 was 0.73 eV off on average (36% of their size), mostly too low. That missed our marks, but beat predicting no change between like cases. HSE06's isotropic hyperfine couplings were a median of 22% from 9 measured ones. That missed our marks, but beat predicting no change between like cases. This stack's HSE06 barrier for holes from InP into amorphous HfO₂, as a mean over its interfaces, is 0.15 eV (8%) under one laboratory's measurement. This stack's HSE06 barrier for electrons from the valence edge of InP into amorphous HfO₂, as a mean over its interfaces, is 0.01 eV (0%) over one laboratory's measurement. A 4×4 k-mesh moved r²SCAN's formation energies of seven defects by up to 0.03 eV (about 1%) in a stack on Si that is 12 Å wide, and a Si vacancy's by 0.18 eV (about 5%) in one of 11 Å. The search for forms had one round unless the method says two, and it can miss a lower one, above all in a glass. After one round, a harder search put some charge over 0.1 eV lower in r²SCAN in 18 of 70 random defects, by 0.55 eV on average (19% of those formation energies) and up to 1.3. After two, a third round did so in 8 of 50 others, by 0.47 eV on average (23% of those formation energies) and up to 1.0. A state with fewer than two unpaired electrons had our DFT code's light search for lower electronic states, and its standard one lowered none of 180 such states. In 139 defects, VASP's r²SCAN levels on the same structures differed by 0.02 eV on average (0.8% of the first layer's HSE06 gap).", "notes": ["In charge −1 the atoms ended in different forms in HSE06 and r²SCAN, so part of their difference is one of structure.", "In HSE06's charge +1 and 0 one of the stack's own H atoms has left its bond (In6–H110) to form H₂, which makes another defect. Its energy and levels include that reaction.", "In a cell of twice the area, charge 0 didn't stay at the defect or gave no result, so it may be bound only by the small cell.", "The defect may have further levels in its own layer's wider gap, since a charge whose orbital lies in the bands of InP can't be kept on it here.", "At a level outside the gap of InP, one of the two charges would in time give its carrier to those bands. It stays at the defect here, since this thin cell's gap is wider or its own atoms hold it.", "In the cell of twice the area, the stack rearranged far from the defect in charge +1, so that gives no check."], "conventions": "Edges, levels and orbitals count from each functional's own valence edge of InP, where that layer comes nearest to the defect. A formation energy has the Fermi level there, and exchanges atoms with H₂ molecules. Atoms keep their numbers in the clean stack. The near atoms' places count from the defect's centre, with z across the layers. Each is at its periodic image nearest that, so a bond may cross the cell's edge. An IAO charge is an atom's charge in our DFT code's intrinsic atomic orbitals. A distortion includes any shift of whole layers against each other, which so small a cell can exaggerate.", "band_edges_eV": {"HSE06": {"InP": {"valence": 0.0, "conduction": 1.32}, "amorphous HfO₂": {"valence": -1.55, "conduction": 4.0}}, "HISS": {"InP": {"valence": 0.0, "conduction": 1.7}, "amorphous HfO₂": {"conduction": 4.43}}, "TASK": {"InP": {"valence": 0.0, "conduction": 1.78}, "amorphous HfO₂": {"valence": -1.15, "conduction": 4.17}}, "r²SCAN": {"InP": {"valence": 0.0, "conduction": 1.0}, "amorphous HfO₂": {"valence": -1.11, "conduction": 3.33}}, "G₀W₀ from HSE06, in the bulk crystal, on HSE06's scale, with no like correction to the defect's levels": {"known_error": "G₀W₀'s edges aren't shown to be better than the hybrids'. It has no vertex terms or vibrations, its gap of Si is 1.41 eV, or 26% over the 1.12 measured at room temperature, and a start from r²SCAN made seven crystals' gaps 6 to 15% narrower.", "InP": {"valence": -0.57, "conduction": 0.9}}}, "lowest held charges as the Fermi level rises through the gap of InP": {"HSE06": ["+1"], "HISS": ["+1"], "r²SCAN": ["+1"]}, "charge_transition_levels": [{"charges": "+1/0", "eV": {"HSE06": 1.87, "HISS": 2.18, "TASK": 1.92, "r²SCAN": 1.55}, "against InP": {"over the conduction edge": ["HSE06", "HISS", "TASK", "r²SCAN"]}, "in_HSE06": {"both_charges_can_be_the_lowest": false, "mass_weighted_distortion_angstrom_root_u": 5.1, "that without the shift of the whole InP against the rest": 4.0, "from the edges of InP, eV": {"over_valence": 1.87, "under_conduction": -0.55}, "from the edges of amorphous HfO₂, eV": {"over_valence": 3.42}, "at the fixed atoms of charge 0": {"vertical_level_eV": 1.4, "relaxation_energy_eV": 0.47}}}, {"charges": "+1/−1", "against InP": {"over the conduction edge": ["HSE06", "HISS", "TASK", "r²SCAN"]}, "in_HSE06": {"both_charges_can_be_the_lowest": true, "note": "The two charges differ in their bonds, so the distortion and any relaxation energy include that rebonding, which may have a barrier.", "from the edges of InP, eV": {"under_conduction": -0.45}, "from the edges of amorphous HfO₂, eV": {"over_valence": 3.32, "under_conduction": 2.23}}}, {"charges": "0/−1", "against InP": {"over the conduction edge": ["HSE06", "TASK", "r²SCAN"], "in the gap": ["HISS"]}, "in_HSE06": {"both_charges_can_be_the_lowest": false, "note": "The two charges differ in their bonds, so the distortion and any relaxation energy include that rebonding, which may have a barrier.", "from the edges of InP, eV": {"under_conduction": -0.35}, "from the edges of amorphous HfO₂, eV": {"over_valence": 3.22, "under_conduction": 2.33}}}], "U = E(q+1) + E(q−1) − 2E(q), in eV, by q": {"0": {"HSE06": -0.2, "HISS": -0.5, "r²SCAN": -0.07}}, "charge_states": [{"charge": "+1", "formation_energy_eV": {"HSE06": -1.62, "HISS": -1.82, "r²SCAN": -1.38}, "in_HSE06": {"net_spin_moment_mu_B": 0, "atoms": [{"atom": "H222", "bonds_angstrom": {"H110": 0.748}, "iao_charge": 0.0}, {"atom": "In6", "bonds_angstrom": {"O103": 2.109, "O171": 2.145, "P14": 2.465, "P15": 2.547}, "bond_angles_degrees": [77.2, 87.8, 105.4, 118.4, 118.5, 145.3], "iao_charge": 0.75, "iao_charge_in_the_clean_stack": 0.56}, {"atom": "H110", "bonds_angstrom": {"H222": 0.748}, "iao_charge": 0.02, "iao_charge_in_the_clean_stack": -0.18}], "new_bonds_angstrom": {"H110–H222": 0.75}, "broken_bonds_angstrom": {"In6–H110": 4.22}, "largest_move_of_a_host_atom_angstrom": {"within 5 Å": 2.58, "beyond": 0.22}, "included_correction_for_periodic_images_eV": 0.05, "near_atoms_angstrom": {"H110": [0.0, 0.02, -0.03], "H222": [0.13, 0.69, 0.26], "O112": [-2.36, -0.68], "O202": [-0.74, -2.28], "O157": [0.57, 0.59, -2.8], "O165": [2.32, -0.69, -1.66], "Hf189": [0.58, -1.5, -2.6], "O111": [-2.65, 1.21, -0.96], "Hf144": [-1.22, 1.62, -2.45], "In8": [0.9, -2.92], "In7": [-2.91, 0.85, 1.1], "P16": [1.86, -1.04, 2.49], "O164": [0.45, 2.77, -1.78], "P15": [-1.05, 2.48], "O107": [3.0, -0.17], "Hf203": [-1.98, -2.66, -1.38], "Hf142": [2.38, 1.54, -2.21], "In6": [0.44, 3.91, 1.53], "O171": [1.78, 4.45, -0.06], "O103": [-0.79, 5.02, 0.23], "P14": [5.14, 3.06]}}, "higher_forms_without_the_electronic_search": {"r²SCAN": [{"eV_higher": 0.45, "net_spin_moment_mu_B": 0, "new_bonds_angstrom": {"O162–Hf185": 2.42, "O165–H222": 0.97}, "broken_bonds_angstrom": {"In4–O190": 2.98, "Hf142–O165": 2.88}}, {"eV_higher": 0.65, "net_spin_moment_mu_B": 0, "new_bonds_angstrom": {"O190–H222": 0.96}}, {"eV_higher": 0.84, "net_spin_moment_mu_B": 0, "new_bonds_angstrom": {"O111–H222": 0.99}, "broken_bonds_angstrom": {"O111–Hf169": 2.95, "O111–Hf204": 2.99}}, {"eV_higher": 1.04, "net_spin_moment_mu_B": 0, "new_bonds_angstrom": {"O112–H222": 0.97}}]}}, {"charge": "0", "formation_energy_eV": {"HSE06": 0.24, "HISS": 0.36, "r²SCAN": 0.16}, "in_HSE06": {"atoms": [{"atom": "H222", "bonds_angstrom": {"H110": 0.748}, "iao_charge": 0.03}, {"atom": "In6", "bonds_angstrom": {"O103": 2.11, "O171": 2.155, "P14": 2.46, "P15": 2.551}, "bond_angles_degrees": [77.2, 88.5, 105.6, 118.1, 118.7, 144.8], "iao_charge": 0.75, "iao_charge_in_the_clean_stack": 0.56}, {"atom": "H110", "bonds_angstrom": {"H222": 0.748}, "iao_charge": -0.01, "iao_charge_in_the_clean_stack": -0.18}], "new_bonds_angstrom": {"H110–H222": 0.75}, "broken_bonds_angstrom": {"In6–H110": 3.51}, "largest_move_of_a_host_atom_angstrom": {"within 5 Å": 1.9, "beyond": 0.24}, "hirshfeld_spins": {"In8": 0.23, "O104": 0.09, "P13": 0.08}, "hyperfine_couplings_MHz": [{"atom": "In8", "isotope": "In-115", "isotropic": 3968.0, "principal_values": [3927.7, 3932.2, 4044.1]}, {"atom": "In24", "isotope": "In-115", "isotropic": 611.1, "principal_values": [597.2, 600.7, 635.5]}, {"atom": "P16", "isotope": "P-31", "isotropic": 497.4, "principal_values": [475.8, 486.8, 529.5]}, {"atom": "P13", "isotope": "P-31", "isotropic": 481.7, "principal_values": [457.3, 468.9, 518.9]}], "localised_orbitals": [{"spin": "up", "share_on_the_near_atoms": 0.33, "largest_shares": {"In8": 0.22, "P13": 0.09, "O104": 0.08, "P16": 0.08}}], "included_correction_for_periodic_images_eV": 0.0, "near_atoms_angstrom": {"H222": [0.0, 0.0, 0.0], "H110": [0.69, 0.26], "O112": [-2.42, -0.67], "O202": [-1.45, -0.76, -2.25], "O157": [0.58, 0.58, -2.79], "O165": [2.35, -0.7], "O111": [-2.63, 1.2, -0.94], "Hf189": [0.61, -1.53, -2.58], "Hf144": [-1.21, 1.62, -2.43], "P16": [-0.99, 2.49], "In7": [-2.89, 0.88, 1.15], "O164": [0.45, 2.77], "In8": [0.99, -3.06, 1.01], "P15": [-1.06, 2.13, 2.51], "O107": [3.01, -0.18], "Hf203": [-1.94, -2.67, -1.36], "Hf142": [2.41, 1.53, -2.21], "In6": [0.44, 3.95, 1.53], "O171": [4.45], "O103": [-0.79, 5.05, 0.21], "P14": [1.92, 5.17, 3.07]}}, "higher_forms_without_the_electronic_search": {"r²SCAN": [{"eV_higher": 0.86, "new_bonds_angstrom": {"O112–H222": 0.97}}]}}, {"charge": "−1", "in_HSE06": {"net_spin_moment_mu_B": 0, "atoms": [{"atom": "H222", "bonds_angstrom": {"In5": 1.771, "Hf203": 2.17}, "bond_angles_degrees": [158.3], "iao_charge": -0.22}, {"atom": "In5", "bonds_angstrom": {"H222": 1.771, "O103": 2.07, "P10": 2.579, "P13": 2.599}, "bond_angles_degrees": [82.5, 102.4, 105.7, 112.2, 117.8, 125.7], "iao_charge": 0.65, "iao_charge_in_the_clean_stack": 0.82}, {"atom": "O109", "bonds_angstrom": {"Hf205": 2.048, "Hf197": 2.183, "Hf169": 2.188}, "bond_angles_degrees": [96.3, 108.9, 108.9], "iao_charge": -0.78, "iao_charge_in_the_clean_stack": -0.79}, {"atom": "O134", "bonds_angstrom": {"Hf203": 2.033, "Hf197": 2.052, "Hf130": 2.158}, "bond_angles_degrees": [105.8, 108.6, 134.0], "iao_charge": -0.76, "iao_charge_in_the_clean_stack": -0.81}], "new_bonds_angstrom": {"Hf130–O134": 2.16, "Hf203–H222": 2.17}, "broken_bonds_angstrom": {"In5–O109": 2.82, "In5–O134": 3.5}, "largest_move_of_a_host_atom_angstrom": {"within 5 Å": 1.17, "beyond": 0.73}, "included_correction_for_periodic_images_eV": 0.03, "near_atoms_angstrom": {"O112": [-0.18, -2.58, -0.69], "O202": [-0.86, -2.19], "O157": [0.54, 0.61, -2.76], "O165": [2.3, -0.71, -1.66], "Hf189": [0.53, -2.56], "O111": [-2.61, 1.22, -0.95], "H110": [2.09], "Hf144": [-1.21, 1.72, -2.43], "In8": [0.88, -2.96, 1.01], "In7": [-2.91, 0.91, 1.13], "P16": [1.86, -1.04, 2.48], "O164": [0.45, 2.8, -1.71], "P15": [-1.2, 2.11, 2.61], "Hf142": [2.42, 1.53, -2.22], "O107": [3.17, 1.83, -0.28], "Hf203": [-2.06, -2.78, -1.44], "H222": [-2.38, -4.18, 0.19], "P13": [-0.84, -3.96, 2.7], "O103": [-0.73, 4.91, 0.39], "Hf169": [-4.05, 2.91, -1.31], "O134": [-3.3, -4.34, -1.86], "In5": [-2.15, -5.62, 1.19], "O109": [-3.78, 5.02, -0.79], "Hf130": [-5.13, -3.55, -2.69], "Hf197": [-3.03, 5.65, -2.75], "P10": [-3.88, 5.2, 2.83], "Hf205": [-5.62, 5.87, -0.49]}}, "change of HSE06's formation energy in a cell of twice the area, eV": 0.02, "higher_forms_without_the_electronic_search": {"HSE06": [{"eV_higher": 0.04, "net_spin_moment_mu_B": 0, "new_bonds_angstrom": {"In1–H222": 2.0, "In8–H222": 1.88}}], "r²SCAN": [{"eV_higher": 0.05, "net_spin_moment_mu_B": 0, "new_bonds_angstrom": {"In1–In8": 2.78, "H110–H222": 0.75}, "broken_bonds_angstrom": {"In1–O105": 3.02, "In6–H110": 3.52, "In8–O104": 2.75}}, {"eV_higher": 0.46, "net_spin_moment_mu_B": 0, "new_bonds_angstrom": {"In6–H222": 1.92, "Hf144–H222": 2.3}}, {"eV_higher": 0.56, "net_spin_moment_mu_B": 0, "new_bonds_angstrom": {"In1–In8": 2.79, "O190–H222": 0.96}, "broken_bonds_angstrom": {"In1–O105": 2.9, "In4–O190": 2.82, "In8–O104": 2.83}}, {"eV_higher": 0.73, "net_spin_moment_mu_B": 0, "new_bonds_angstrom": {"In1–In8": 2.86, "O112–H222": 0.97}, "broken_bonds_angstrom": {"In4–O190": 2.93, "In8–O104": 2.52}}, {"eV_higher": 0.77, "net_spin_moment_mu_B": 0, "new_bonds_angstrom": {"In3–H222": 1.81}, "broken_bonds_angstrom": {"In3–P11": 3.23, "In4–O190": 3.06}}, {"eV_higher": 0.82, "net_spin_moment_mu_B": 0, "new_bonds_angstrom": {"P16–H222": 1.41}, "broken_bonds_angstrom": {"In8–P16": 3.33}}]}}], "agreement_of_the_functionals": {"formation_energies_of_one_sign": "3 of 3"}, "run_times": ["r²SCAN relaxation in our DFT code (221 atoms): 172 s on 16 vCPUs (AMD EPYC).", "search of the defect's forms with the learned potential PET-MAD, 2 runs (222 atoms): 200 to 480 s each on 16 vCPUs (AMD EPYC, Intel Xeon).", "r²SCAN single point with a search for lower states in our DFT code (221 atoms): 195 s on 32 vCPUs (AMD EPYC).", "r²SCAN rough single points on the proposed forms in our DFT code, 8 runs (222 atoms): 126 to 287 s each on 16 vCPUs (AMD EPYC, AMD EPYC 9755, Intel Xeon 6975P-C).", "r²SCAN relaxation in our DFT code, 33 runs (221 to 222 atoms): 13 to 28 s each on one H100.", "relaxations with a learned potential, and not DFT, 6 runs (222 atoms): 8 to 24 s each on one shared H100.", "r²SCAN single point with a search for lower states in our DFT code, 4 runs (222 atoms): 18 s each on one H100.", "HSE06 relaxation in our DFT code (221 atoms): 416 s on 32 vCPUs (AMD EPYC).", "HSE06 single point with a search for lower states in our DFT code (221 atoms): 71 s on one H200.", "HSE06 relaxation in our DFT code, 8 runs (222 to 443 atoms): 23 to 195 s each on one H100.", "HSE06 single point with a search for lower states in our DFT code, 4 runs (222 atoms): 66 to 71 s each on one H100.", "HISS single point with a search for lower states in our DFT code, 3 runs (222 atoms): 77 to 89 s each on one H100.", "HISS single point with a search for lower states in our DFT code (221 atoms): 102 s on one H200.", "TASK single point with a search for lower states in our DFT code, 3 runs (222 atoms): 18 to 19 s each on one H100.", "TASK single point with a search for lower states in our DFT code (221 atoms): 180 s on 32 vCPUs (AMD EPYC)."]}